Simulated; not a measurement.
{"film": "Rh", "face": "Rh(111)", "precursor": "Rh(acac)(cod)", "co_reactants": ["HI", "H2"], "abbreviations": {"Hacac": "acetylacetone (enol), C5H8O2", "acac": "acetylacetonate, C5H7O2", "cod": "1,5-cyclooctadiene, C8H12"}, "about": "A calculated cycle of thermal atomic layer deposition (ALD), in growth on one face of the film itself, so it says nothing of nucleation on another material. Its values are calculated, and use a measurement only where they say so. The precursor and the process may never have been tried, and volatility wasn't calculated. * marks an adsorbed species, (g) a gas and (s) a solid. Formulas show which atoms are joined, and no multiple bonds.", "caveat": "In rev-vdW-DF2's tests of this slab with Cl, CO and an adatom, a finer k-mesh than the energies' moved an energy of adsorption by up to 0.01 eV (0.6%), a wider cell (where the site was the same) by 0.04 eV (2.1%), and more held layers by 0.06 eV (3.0%), where the percentages are of those energies' mean size. The clean slab has no moment in rev-vdW-DF2, but r²SCAN+rVV10 has a magnetic state that is 3 meV an atom lower, which isn't used.", "series": ["Thermal ALD on Rh(111) with HI and then H2, in which the metal's precursor changes", "Thermal ALD on Rh(111) from Rh(acac)(cod), in which the co-reactant changes", "Thermal ALD from Rh(acac)(cod) and HI and then H2, in which the film or its face changes"], "conditions": "Rh(acac)(cod) at 10 Pa for 2 s, then HI at 100 Pa for 10 s, then H2 at 100 Pa for 10 s, each followed by 5 s in vacuum.", "method": {"slab": "The slab was cut from the crystal at rev-vdW-DF2's lattice (a = 3.811 Å), and is 6.6 Å thick, with its lowest 50% of atoms held.", "dft": "Plane-wave PAW DFT in our DFT code. Each adsorbed fragment and each step was calculated alone on a slab about 11 to 14 Å wide. Learned potentials proposed poses and paths, and rev-vdW-DF2 gave the structures and the adsorbates' harmonic vibrations. r²SCAN+rVV10, optB88-vdW and RPBE are single points on those. optB88-vdW is close kin to rev-vdW-DF2, so their agreement shows little. RPBE has no dispersion, and can leave a molecule unbound on those structures, which acts as a false barrier to its landing, so its kinetics means little for bulky precursors.", "network": "The steps were listed by rule: the loss of each ligand, the scissions of small fragments, chosen transfers of H and of ligands, and the ways to volatile products. A step outside that list may be faster. A metal complex or silane that any of our cycles doses is taken only in the pose in which it lands, even where a step makes it on the face. Some have a form that is lower by 0.2 to about 2 eV, so such a step can be far too slow. A larger ligand breaks down only by the one or two routes that a rough search with the learned potential PET-MAD found easiest, and takes H in one order. That choice matters: for one Ru precursor, adding other cycles' carbon fragments cut the growth 7 to 600 times, and the precursor's own deposition thousands of times.", "rates": "Harmonic transition-state theory, on the adsorbates' own modes less a saddle's lowest, with those under 50 cm⁻¹ raised to that, and ideal gases with their full entropy. There's no tunnelling, and equivalent paths count once. Diffusion and a molecule's landing in its adsorbed state are assumed to have no barrier. An atom joins or leaves a solid, with no barrier, as a bare adatom. On a flat face a lone one usually lies well above the solid, so the last ligand may leave more easily at a real step or island. A metal atom can also do so with one of the face's O, as at a kink, and in a further run with one halogen. Either can give etching, which may or may not be real. Where DFT's layers of a compound film's own elements, or of Al or Zn, gather into islands, atoms also pass straight between those and the solids, which can speed etching as well as growth, though a step's values are a lone adatom's. Other atoms first have to leave theirs.", "simulation": "Our own mean-field rate equations, with 15 sites a nm² and nothing fitted to measurements, ran from the clean face for up to 100 cycles. Residues can go on building up for thousands, so even a growth that isn't marked as still changing may later fall, or stop. By-products never return, one with a metal, Si or B but no C or H leaves no faster than its vapour pressure in that functional allows (where it isn't also a reactant, and the calculated solids and 100 Pa of O2 can make it up; RPBE's is often many powers of ten above the others', and can give false etching), and the face keeps its structure. In a cycle, residues stay on top and block the face, and a solid that their chemical potentials favour is only noted. The precursor was also run by itself, on the steps that all its cycles on this face share, and once more with its metal's carbides, nitrides, oxides and phosphides free to grow and one atomic layer of the film within reach. Any carbon of its own can also become graphite, with no barrier, in a third such run, and in no other. In those three its own O, and its N except on a nitride, are crowded as its other fragments are. No other solid has a surface of its own, so the model can miss the growth of an oxide that ends a real window. The cycles ended sooner only where they repeated exactly, or were very slow to integrate. Any others are marked as still changing if their deposit varied by over 5% plus 0.005 atoms a nm² in the last 30, unless they swing. A swing's mean can depend on the time steps. Bare foreign adatoms that are under 1e-20 a site name no solid, unless the face also holds islands of them, or bare carbon chains.", "crowding": "A fragment's binding weakens as in DFT's layers of it, or of one with the same two or more atoms other than H, and steeply beyond the densest, which a small cell can make too sharp for a large ligand. Any other, and NH3, is raised by the layer's spreading pressure times its van der Waals footprint, and if it's volatile by at most its binding. Any attraction in DFT's layers is left out, unless single atoms gather into islands. A gas with a calculated vapour pressure counts as volatile above 1e-4 Pa, a sharp switch that can itself start or stop the growth. Only this cycle's own layers lend their curves, so another cycle on this face may crowd the same fragment differently. A molecule that may lie on top of the layer takes almost no room, so one that evaporates slowly can pile up past a layer. A metal complex's saddle is raised as its reactants are, and any other by the mean of its two sides. There are no hydrogen bonds between unlike species, so NH3 and H2O are hindered too much. In 5678 of our rev-vdW-DF2 calculations of a fragment or a saddle in a layer of another, made after this rule was chosen, the mean rise was 0.52 eV, and 0.80 eV by this rule, whose mean error was 0.50 eV (77% of the rises' mean size). 40% of those layers were of O, CO, Cl or F, and 75% on pure metals. A full layer can jam, since a step's products need their whole size in it, which can give a false lack of growth. Growth can be very sensitive to those sizes: making one residue 7% smaller cut one cycle's a hundredfold, and giving fragments that differ only in H their own sizes, in place of one, moved some onsets by over 200 K, in several functionals alike. The model also assumes that H crowds only H, that bare metal atoms crowd only each other, that a co-reactant's own O, N, halogen, Si, B, Al or Zn species crowd only each other (but for O beside a halide or oxide precursor), and that all the rest crowd each other. In DFT's layers those groups do crowd each other. The assumption stands in for a real layer's defects and for reactions on top of it, so the groups' amounts can add up to more than a real face holds. One further run has a single group. Where a layer was calculated in two cells, and its lone fragment binds more strongly in the wider one than in the narrower, that gain counts as part of the crowding here, also for the fragments that take its curve, and so isn't in the printed steps."}, "checks_against_measurements": ["This model missed our pass mark against published processes (70% of each outcome right, and temperatures within 50 K, better than guessing their median and 75% in order). So did an earlier version, whose cases guided its changes. It ran at its own doses, on flat faces, and is fitted to no case, but wasn't built blind to any. Growth counted, self-limited or not, at any temperature that the paper tried, unless one foreign solid stayed favoured. The figures are rev-vdW-DF2's. Its new cases are too few for a pass. Of 6 processes that grew the metal, it grew it in 3, but all of those are just old cases with one more dose. In 6 that grew an oxide or a nitride, it grew no metal, but nothing else either. For 7 precursors, its temperatures of decomposition were a mean 219 K from the published ones (42% of the absolute temperature; +162 K with its sign), or 120 K (23%; +40 K) if their carbon can become graphite, against 85 K for guessing their median. Many of the published ones are only upper bounds, and one is disputed. On the old cases, which are no test of the changes, it grew the metal in 19 of the 24 that did (RPBE in 4, and rev-vdW-DF2 in 2 if every adsorbate crowds every other), and wrongly in 3 of the 11 that didn't. It was off by 78 K (16%; +58 K) in 18 lowest reported temperatures of growth, against 47 K for guessing, and by 267 K (50%; +255 K) in 8 of decomposition, or 126 K (24%; +37 K) with graphite, against 86 K. Temperatures outside 50 to 650 °C count as those ends, and without graphite 9 of the 15 precursors didn't decompose below 650 °C. Most of the processes that grew the metal burn the ligands of Ru, Rh or Ir, and none confirms the model's growth from a chloride, or of a silicide or an aluminide.", "Against the tabulated enthalpies of 26 whole reactions of 12 precursors (halides, carbonyls and RuO₄), for each molecule of precursor, the mean absolute error was 1.57 eV (47% of the mean size) in rev-vdW-DF2, 1.59 (47%) in r²SCAN+rVV10, 1.94 (57%) in optB88-vdW and 1.76 (52%) in RPBE. Every one was too far uphill in every method, so the methods' spread doesn't show this error. VASP repeated three of them in all but RPBE, and was a further 0.05 to 0.36 eV uphill (2% to 13% of the error). In rev-vdW-DF2, 93 differences between them of over 0.3 eV (5.1 on average) were 15% off, and 95% had the right sign. So rev-vdW-DF2 missed our pass mark (0.5 eV and 15%). For 3 that burn two precursors' ligands, the mean absolute error was 5.53 eV (8.9% of the mean size) in rev-vdW-DF2, 4.46 (7.1%) in r²SCAN+rVV10, 5.67 (9.1%) in optB88-vdW and 4.88 (7.8%) in RPBE. So rev-vdW-DF2 missed our pass mark (the same).", "Against 15 barriers of small molecules on Ru, Rh, Ir and NiAl, derived from measurements (three are those of functionals that match molecular beams, one of them RPBE), the mean absolute error was 0.41 eV (46% of the mean size) in rev-vdW-DF2, 0.50 (55%) in r²SCAN+rVV10, 0.35 (39%) in optB88-vdW and 0.16 (18%) in RPBE. On average rev-vdW-DF2 put the 7 from the gas 0.56 eV (77%) too low, the 5 splittings on the surface 0.29 eV (31%) too low and the 3 recombinations 0.28 eV (22%) too high. In rev-vdW-DF2, 29 differences between them of over 0.2 eV (0.87 on average) were 58% off, and 86% had the right sign. So rev-vdW-DF2 missed our pass mark (0.2 eV and 25%, with differences under 50% off and 85% right in sign). RPBE met it. Trends between faces are barely tested. No measured case had a halogen, a precursor or a large ligand, or was on Mo or a silicide.", "Against 9 binding energies of H, O and small molecules on Ru, Rh and Ir, derived from measurements, the mean absolute error was 0.33 eV (29% of the mean size) in rev-vdW-DF2, 0.49 (43%) in r²SCAN+rVV10, 0.33 (29%) in optB88-vdW and 0.29 (25%) in RPBE. In rev-vdW-DF2, all of them were too strong. RPBE's error is mostly that of NH₃ and two alkanes, which it binds too weakly or not at all. In rev-vdW-DF2, 7 differences between them of over 0.2 eV (0.61 on average) were 25% off, and 100% had the right sign. So rev-vdW-DF2 missed our pass mark (0.2 eV and 25%, with differences under 50% off and 85% right in sign). Trends between faces are barely tested. No measured case had a halogen, a precursor or a large ligand, or was on Mo or a compound."], "this_network": {"fragments": 90, "steps": {"with a saddle": 115, "with no saddle on their lowest proposed path": 2, "with an estimated top": 3, "dropped, since a fragment of theirs falls apart by itself": 1}, "layers": 13}, "how_steps_are_given": "Each functional's list is the reaction energy and the barrier (electronic, in eV), and log10 of the rate constant per second at 200, 300 and 400 °C. All are for the bare face, and count from reactants that lie apart, so crowding changes them. A rate is the constant times each reactant's coverage, and a landing's is for one site at its dose's pressure. The bonds and the prefactor are rev-vdW-DF2's, and the prefactor goes with the electronic barrier at 300 °C. The lists of fastest steps rank only scissions, chosen transfers and desorption, and not additions or most other reverse steps, which may be faster.", "cycle": {"simulation": "rev-vdW-DF2's at 400 °C", "outcome": "self-limited growth", "its last cycle's balance for each Rh atom, to two figures, without traces but with side reactions, which an endless supply of gas can make huge": "Rh(acac)(cod)(g) + 42000 HI(g) → Rh(s) + 0.3 C2H4(g) + 2 CO(g) + 21000 H2(g) + 21000 I2(g) + 10 CH4(g) + 12 I(g)", "doubt": "For its gases to leave at 400 °C, the model's crowding has to weaken their binding: I2's by at least 2.2 eV and I's by at least 1.3 eV. On a real face they may stay, or react in another way.", "route": "One closed route along that cycle's net flows, for one unit of Rh. Others run beside it, so its net reaction needn't be the balance. On balance this route takes up no HI.", "net": {"reaction": "Rh(acac)(cod)(g) + 25/2 H2(g) → Rh(s) + 2 CO(g) + 11 CH4(g)", "electronic energy, and free energy at 200, 300 and 400 °C with each gas at 1 bar, in eV": {"rev-vdW-DF2": [-8.04, -7.51, -7.71, -7.86], "r²SCAN+rVV10": [-9.01, -8.49, -8.69, -8.84], "optB88-vdW": [-8.07, -7.54, -7.74, -7.89], "RPBE": [-10.23, -9.7, -9.9, -10.05]}, "agreement": "The functionals agree on the sign at 300 °C, where they differ by up to 2.19 eV, or 26% of its mean size.", "by_other_methods": {"about": "Enthalpy at 298 K, partly from measurement. The gases and the solid's free atoms are in each method, in Gaussians, with rev-vdW-DF2's vibrations. The atoms condense by their elements' measured enthalpies of sublimation (CRC Handbook, 2000), and a compound forms from its elements in rev-vdW-DF2. It has no spin–orbit coupling, whose lowering of a heavy atom would put deposition further downhill. No rate or simulation uses it. Against the tabulated enthalpies of 12 reductions of gaseous halides and oxides by H₂, the mean absolute error was 0.46 eV (20% of the mean size) in ωB97M-V, 0.55 (23%) in ωB97M(2) and 0.35 (15%) in CCSD(T). So ωB97M-V missed our pass mark (0.5 eV and 15%). On the 26 reactions by which the slabs' methods were checked, the mean absolute error was 0.72 eV (21% of the mean size) in ωB97M-V, 0.85 (25%) in ωB97M(2) and 0.32 (9.4%) in CCSD(T). On the 3 that burn ligands, the mean absolute error was 1.68 eV (2.7% of the mean size) in ωB97M-V, 1.68 (2.7%) in ωB97M(2) and 0.32 (2.1%) in CCSD(T) (on the 1 that gave a value). No scored case had Rh or Ir.", "enthalpy_at_25_°C_eV": {"CCSD(T)": -8.12, "ωB97M-V": -8.69, "ωB97M(2)": -8.19}}}, "doses": [{"dose": "Rh(acac)(cod)", "sum": "Rh(acac)(cod)(g) → Rh(s) + CCHCHCHC* + 3/2 CCHCHC* + 2 CO(g) + 13/2 H2(g)", "steps": [{"step": "Rh(acac)(cod)(g) → Rh(acac)(cod)*", "rev-vdW-DF2": [-2.69, 0.0, 3.7, 3.6, 3.6], "r²SCAN+rVV10": [-3.38, 0.0, 3.7, 3.6, 3.6], "optB88-vdW": [-2.74, 0.0, 3.7, 3.6, 3.6], "RPBE": [0.5, 0.5, -8.7, -7.8, -7.1]}, {"step": "Rh(acac)(cod)* → Rh(cod)* + acac*", "rev-vdW-DF2": [0.01, 0.35, 10.0, 10.7, 11.2], "r²SCAN+rVV10": [0.12, 0.48, 8.7, 9.6, 10.3], "optB88-vdW": [0.04, 0.36, 9.9, 10.6, 11.1], "RPBE": [-0.37, 0.08, 12.9, 13.1, 13.1], "bonds_at_the_saddle": "Rh–O 3.06 Å", "log10_prefactor": 13.8}, {"step": "Rh(cod)* → Rh(cyclo[CH2CH2CHCHCH2CHCHCH])* + H*", "rev-vdW-DF2": [0.12, 0.98, 3.3, 4.9, 6.0], "r²SCAN+rVV10": [0.09, 0.9, 4.1, 5.5, 6.6], "optB88-vdW": [0.18, 1.06, 2.4, 4.2, 5.4], "RPBE": [0.2, 1.36, -0.8, 1.5, 3.2], "bonds_at_the_saddle": "C–H 1.18 Å", "log10_prefactor": 13.5}, {"step": "Rh(cyclo[CH2CH2CHCHCH2CHCHCH])* → Rh* + cyclo[CH2CH2CHCHCH2CHCHCH]*", "note": "Its top is the highest of several saddles.", "rev-vdW-DF2": [0.19, 1.14, 1.4, 3.3, 4.5], "r²SCAN+rVV10": [-0.02, 1.01, 2.8, 4.4, 5.5], "optB88-vdW": [0.3, 1.21, 0.6, 2.6, 4.0], "RPBE": [1.02, 1.96, -7.3, -4.0, -1.6], "bonds_at_the_saddle": "Rh–C 2.02 Å", "log10_prefactor": 13.3}, {"step": "cyclo[CH2CH2CHCHCH2CHCHCH]* → cyclo[CH2CHCHCHCH2CHCHCH]* + H*", "rev-vdW-DF2": [-0.43, 0.4, 9.9, 10.5, 10.9], "r²SCAN+rVV10": [-0.5, 0.38, 10.1, 10.6, 11.0], "optB88-vdW": [-0.34, 0.5, 8.9, 9.6, 10.2], "RPBE": [-0.25, 0.55, 8.4, 9.2, 9.8], "bonds_at_the_saddle": "C–H 1.48 Å", "log10_prefactor": 14.0}, {"step": "cyclo[CH2CHCHCHCH2CHCHCH]* → cyclo[CCHCH2CHCHCHCH2CH]* + H*", "rev-vdW-DF2": [0.06, 0.55, 8.6, 9.4, 10.0], "r²SCAN+rVV10": [0.03, 0.55, 8.5, 9.3, 9.9], "optB88-vdW": [0.13, 0.62, 7.8, 8.7, 9.4], "RPBE": [0.11, 0.61, 7.9, 8.8, 9.5], "bonds_at_the_saddle": "C–H 1.62 Å", "log10_prefactor": 14.2}, {"step": "cyclo[CCHCH2CHCHCHCH2CH]* → cyclo[CCCH2CHCHCHCH2CH]* + H*", "rev-vdW-DF2": [-0.12, 0.45, 9.4, 10.1, 10.5], "r²SCAN+rVV10": [-0.14, 0.46, 9.3, 10.0, 10.4], "optB88-vdW": [-0.06, 0.51, 8.8, 9.5, 10.1], "RPBE": [-0.08, 0.5, 8.9, 9.6, 10.1], "bonds_at_the_saddle": "C–H 1.57 Å", "log10_prefactor": 14.0}, {"step": "cyclo[CCCH2CHCHCHCH2CH]* → cyclo[CCCH2CHCHCCH2CH]* + H*", "rev-vdW-DF2": [-0.08, 0.58, 8.2, 9.0, 9.6], "r²SCAN+rVV10": [-0.11, 0.59, 8.0, 8.9, 9.5], "optB88-vdW": [0.08, 0.73, 6.6, 7.7, 8.5], "RPBE": [0.13, 0.79, 6.0, 7.2, 8.1], "bonds_at_the_saddle": "C–H 1.52 Å", "log10_prefactor": 14.1}, {"step": "cyclo[CCCH2CHCHCCH2CH]* → cyclo[CCCH2CHCHCCHCH]* + H*", "rev-vdW-DF2": [-0.29, 0.53, 9.0, 9.7, 10.3], "r²SCAN+rVV10": [-0.36, 0.49, 9.4, 10.1, 10.6], "optB88-vdW": [-0.18, 0.66, 7.6, 8.6, 9.3], "RPBE": [-0.19, 0.64, 7.9, 8.8, 9.5], "bonds_at_the_saddle": "C–H 1.49 Å", "log10_prefactor": 14.4}, {"step": "cyclo[CCCH2CHCHCCHCH]* → cyclo[CCCHCHCCHCHCH]* + H*", "rev-vdW-DF2": [-0.32, 0.69, 7.0, 8.1, 8.8], "r²SCAN+rVV10": [-0.42, 0.64, 7.4, 8.4, 9.2], "optB88-vdW": [-0.28, 0.76, 6.1, 7.4, 8.3], "RPBE": [-0.28, 0.75, 6.2, 7.5, 8.3], "bonds_at_the_saddle": "C–H 1.48 Å", "log10_prefactor": 14.1}, {"step": "cyclo[CCCHCHCCHCHCH]* → CCHCHCHCCHCHC*", "rev-vdW-DF2": [-0.56, 0.98, 3.1, 4.8, 6.1], "r²SCAN+rVV10": [-0.74, 0.96, 3.2, 4.9, 6.2], "optB88-vdW": [-0.52, 1.02, 2.5, 4.4, 5.7], "RPBE": [-0.53, 1.0, 2.8, 4.6, 5.9], "bonds_at_the_saddle": "C–C 1.95 Å", "log10_prefactor": 13.4}, {"step": "acac* → CH3C(O)CHC(CH2)O* + H*", "rev-vdW-DF2": [-0.29, 0.39, 10.5, 11.1, 11.4], "r²SCAN+rVV10": [-0.41, 0.32, 11.2, 11.6, 11.9], "optB88-vdW": [-0.25, 0.46, 9.8, 10.4, 10.9], "RPBE": [-0.26, 0.43, 10.1, 10.7, 11.2], "bonds_at_the_saddle": "C–H 1.42 Å", "log10_prefactor": 14.5}, {"step": "CH3C(O)CHC(CH2)O* → CH2C(O)CHC(CH2)O* + H*", "rev-vdW-DF2": [-0.4, 0.26, 10.7, 10.9, 11.1], "r²SCAN+rVV10": [-0.52, 0.2, 11.3, 11.4, 11.6], "optB88-vdW": [-0.29, 0.39, 9.3, 9.8, 10.2], "RPBE": [-0.12, 0.52, 7.9, 8.7, 9.2], "bonds_at_the_saddle": "C–H 1.44 Å", "log10_prefactor": 13.2}, {"step": "CH2C(O)CHC(CH2)O* → CH2C(O)CHC(CH)O* + H*", "rev-vdW-DF2": [0.54, 1.13, 3.2, 5.1, 6.4], "r²SCAN+rVV10": [0.63, 1.24, 2.0, 4.1, 5.5], "optB88-vdW": [0.62, 1.2, 2.4, 4.4, 5.8], "RPBE": [0.38, 0.99, 4.7, 6.3, 7.4], "bonds_at_the_saddle": "C–H 1.58 Å", "log10_prefactor": 15.0}, {"step": "CH2C(O)CHC(CH)O* → CH2C(O)CHCO* + CH*", "rev-vdW-DF2": [-0.68, 0.52, 7.8, 8.7, 9.4], "r²SCAN+rVV10": [-0.86, 0.52, 7.8, 8.7, 9.4], "optB88-vdW": [-0.59, 0.6, 7.0, 8.1, 8.8], "RPBE": [-0.45, 0.65, 6.4, 7.6, 8.4], "bonds_at_the_saddle": "C–C 1.82 Å", "log10_prefactor": 13.3}, {"step": "CCHCHCHCCHCHC* → CCHCHCHC* + CHCHC*", "rev-vdW-DF2": [0.22, 1.32, 0.3, 2.7, 4.4], "r²SCAN+rVV10": [0.16, 1.37, -0.3, 2.2, 4.0], "optB88-vdW": [0.2, 1.28, 0.7, 3.0, 4.7], "RPBE": [0.06, 1.23, 1.3, 3.5, 5.1], "bonds_at_the_saddle": "C–C 2.01 Å", "log10_prefactor": 14.3}, {"step": "CH2C(O)CHCO* → CH2C(CH)O* + CO*", "rev-vdW-DF2": [-0.26, 0.82, 5.4, 6.9, 7.9], "r²SCAN+rVV10": [-0.28, 0.91, 4.4, 6.1, 7.3], "optB88-vdW": [-0.23, 0.81, 5.5, 7.0, 8.0], "RPBE": [-0.44, 0.6, 7.7, 8.8, 9.6], "bonds_at_the_saddle": "C–C 1.83 Å", "log10_prefactor": 14.1}, {"step": "CH2C(CH)O* → CH2C(C)O* + H*", "rev-vdW-DF2": [-0.1, 0.45, 10.3, 10.9, 11.4], "r²SCAN+rVV10": [-0.17, 0.56, 9.1, 10.0, 10.6], "optB88-vdW": [-0.02, 0.47, 10.1, 10.8, 11.3], "RPBE": [-0.04, 0.23, 12.6, 12.9, 13.1], "bonds_at_the_saddle": "C–H 1.55 Å", "log10_prefactor": 14.9}, {"step": "CH2C(C)O* → CH2CO* + C*", "rev-vdW-DF2": [-0.29, 0.55, 8.4, 9.3, 10.0], "r²SCAN+rVV10": [-0.39, 0.65, 7.3, 8.5, 9.3], "optB88-vdW": [-0.27, 0.54, 8.5, 9.4, 10.1], "RPBE": [-0.27, 0.39, 10.1, 10.8, 11.2], "bonds_at_the_saddle": "C–C 1.99 Å", "log10_prefactor": 14.2}, {"step": "CH2CO* → CHCO* + H*", "rev-vdW-DF2": [-0.17, 0.5, 9.6, 10.3, 10.8], "r²SCAN+rVV10": [-0.14, 0.56, 8.9, 9.7, 10.3], "optB88-vdW": [-0.12, 0.55, 9.0, 9.8, 10.4], "RPBE": [-0.26, 0.4, 10.6, 11.2, 11.6], "bonds_at_the_saddle": "C–H 1.54 Å", "log10_prefactor": 14.7}, {"step": "CHCO* → CO* + CH*", "rev-vdW-DF2": [-1.19, 0.24, 11.0, 11.4, 11.7], "r²SCAN+rVV10": [-1.33, 0.2, 11.4, 11.8, 12.0], "optB88-vdW": [-1.13, 0.32, 10.1, 10.7, 11.0], "RPBE": [-1.11, 0.31, 10.2, 10.8, 11.1], "bonds_at_the_saddle": "C–C 1.59 Å", "log10_prefactor": 13.5}, {"step": "CO* → CO(g)", "times": "2", "rev-vdW-DF2": [2.1, 2.1, -5.7, -1.9, 0.7], "r²SCAN+rVV10": [2.3, 2.3, -7.8, -3.7, -0.8], "optB88-vdW": [2.0, 2.0, -4.6, -1.0, 1.5], "RPBE": [1.58, 1.58, -0.2, 2.7, 4.6], "log10_prefactor": 16.6}, {"step": "2 CH* → C2H2*", "times": "1/2", "rev-vdW-DF2": [0.46, 1.14, 0.6, 2.8, 4.3], "r²SCAN+rVV10": [0.57, 1.21, -0.1, 2.1, 3.7], "optB88-vdW": [0.4, 1.13, 0.7, 2.9, 4.4], "RPBE": [0.4, 1.13, 0.8, 2.9, 4.4], "bonds_at_the_saddle": "C–C 2.31 Å", "log10_prefactor": 12.8}, {"step": "C2H2* → CHC* + H*", "times": "1/2", "rev-vdW-DF2": [0.27, 0.97, 4.6, 6.2, 7.3], "r²SCAN+rVV10": [0.17, 0.93, 5.1, 6.6, 7.7], "optB88-vdW": [0.4, 1.09, 3.3, 5.1, 6.4], "RPBE": [0.39, 1.09, 3.3, 5.1, 6.4], "bonds_at_the_saddle": "C–H 1.61 Å", "log10_prefactor": 14.7}, {"step": "CHC* + CH* → CHCHC*", "times": "1/2", "rev-vdW-DF2": [0.07, 1.21, 0.1, 2.3, 3.9], "r²SCAN+rVV10": [0.16, 1.35, -1.4, 1.2, 2.9], "optB88-vdW": [0.0, 1.17, 0.5, 2.7, 4.2], "RPBE": [0.01, 1.19, 0.3, 2.5, 4.1], "bonds_at_the_saddle": "C–C 2.00 Å", "log10_prefactor": 13.0}, {"step": "CHCHC* + CH* → CHCHCHC*", "times": "1/2", "rev-vdW-DF2": [0.0, 0.92, 3.0, 4.7, 5.9], "r²SCAN+rVV10": [0.09, 1.05, 1.6, 3.6, 5.0], "optB88-vdW": [0.0, 0.94, 2.7, 4.5, 5.7], "RPBE": [0.01, 0.95, 2.7, 4.5, 5.7], "bonds_at_the_saddle": "C–C 1.94 Å", "log10_prefactor": 12.8}, {"step": "CHCHCHC* → CCHCHC* + H*", "times": "1/2", "rev-vdW-DF2": [-0.25, 0.33, 10.8, 11.2, 11.5], "r²SCAN+rVV10": [-0.31, 0.3, 11.0, 11.4, 11.7], "optB88-vdW": [-0.21, 0.38, 10.2, 10.7, 11.1], "RPBE": [-0.23, 0.36, 10.4, 10.9, 11.3], "bonds_at_the_saddle": "C–H 1.57 Å", "log10_prefactor": 14.1}, {"step": "CHCHC* + C* → CCHCHC*", "rev-vdW-DF2": [-0.54, 0.99, 2.3, 4.2, 5.5], "r²SCAN+rVV10": [-0.39, 1.15, 0.7, 2.8, 4.3], "optB88-vdW": [-0.56, 1.0, 2.2, 4.1, 5.4], "RPBE": [-0.59, 0.99, 2.4, 4.2, 5.5], "bonds_at_the_saddle": "C–C 2.08 Å", "log10_prefactor": 12.9}, {"step": "2 H* → H2*, with no saddle by assumption", "times": "13/2", "note": "Many starts of H2* fell apart as they relaxed on the learned potential PET-MAD, so the simulation lets it split and rejoin with no saddle, beside any path that has one. DFT didn't test that.", "reaction_energy_eV": {"rev-vdW-DF2": 0.57, "r²SCAN+rVV10": 0.62, "optB88-vdW": 0.53, "RPBE": 0.53}}, {"step": "H2* → H2(g)", "times": "13/2", "rev-vdW-DF2": [0.47, 0.47, 9.4, 10.2, 10.7], "r²SCAN+rVV10": [0.65, 0.65, 7.4, 8.6, 9.3], "optB88-vdW": [0.39, 0.39, 10.3, 10.9, 11.3], "RPBE": [0.22, 0.22, 12.0, 12.3, 12.6], "log10_prefactor": 14.3}, {"step": "Rh* → Rh(s)", "reaction_energy_eV": {"rev-vdW-DF2": -1.55, "r²SCAN+rVV10": -1.62, "optB88-vdW": -1.47, "RPBE": -1.36}}]}, {"dose": "H2", "sum": "CCHCHCHC* + 3/2 CCHCHC* + 19 H2(g) → 11 CH4(g)", "steps": [{"step": "CCHCHCHC* → CHCHCHC* + C*", "rev-vdW-DF2": [0.58, 1.68, -4.7, -1.6, 0.5], "r²SCAN+rVV10": [0.44, 1.68, -4.7, -1.7, 0.5], "optB88-vdW": [0.71, 1.69, -4.8, -1.8, 0.4], "RPBE": [0.76, 1.72, -5.2, -2.0, 0.2], "bonds_at_the_saddle": "C–C 2.31 Å", "log10_prefactor": 13.1}, {"step": "H2(g) → H2*", "times": "19", "rev-vdW-DF2": [-0.47, 0.0, 5.8, 5.7, 5.7], "r²SCAN+rVV10": [-0.65, 0.0, 5.8, 5.7, 5.7], "optB88-vdW": [-0.39, 0.0, 5.8, 5.7, 5.7], "RPBE": [-0.22, 0.0, 5.8, 5.7, 5.7]}, {"step": "H2* → 2 H*", "times": "19", "rev-vdW-DF2": [-0.57, 0.02, 13.0, 13.1, 13.1], "r²SCAN+rVV10": [-0.62, 0.01, 13.0, 13.1, 13.1], "optB88-vdW": [-0.53, 0.04, 13.0, 13.1, 13.1], "RPBE": [-0.53, 0.03, 13.0, 13.1, 13.1], "bonds_at_the_saddle": "H–H 1.17 Å", "log10_prefactor": 13.3}, {"step": "CCHCHC* + H* → CHCHCHC*", "times": "3/2", "rev-vdW-DF2": [0.25, 0.58, 7.1, 8.2, 9.0], "r²SCAN+rVV10": [0.31, 0.62, 6.7, 7.8, 8.7], "optB88-vdW": [0.21, 0.58, 7.0, 8.1, 8.9], "RPBE": [0.23, 0.59, 7.0, 8.1, 8.9], "bonds_at_the_saddle": "C–H 1.57 Å", "log10_prefactor": 13.3}, {"step": "CHCHCHC* → CHCHC* + CH*", "times": "5/2", "rev-vdW-DF2": [0.0, 0.92, 3.6, 5.3, 6.4], "r²SCAN+rVV10": [-0.09, 0.96, 3.2, 4.9, 6.1], "optB88-vdW": [0.0, 0.94, 3.4, 5.1, 6.3], "RPBE": [-0.01, 0.94, 3.5, 5.1, 6.3], "bonds_at_the_saddle": "C–C 1.94 Å", "log10_prefactor": 13.4}, {"step": "CHCHC* → CHC* + CH*", "times": "5/2", "rev-vdW-DF2": [-0.07, 1.14, 2.0, 4.1, 5.5], "r²SCAN+rVV10": [-0.16, 1.19, 1.5, 3.6, 5.1], "optB88-vdW": [0.0, 1.17, 1.7, 3.8, 5.2], "RPBE": [-0.01, 1.18, 1.6, 3.7, 5.2], "bonds_at_the_saddle": "C–C 2.00 Å", "log10_prefactor": 14.1}, {"step": "CHC* + H* → C2H2*", "times": "5/2", "rev-vdW-DF2": [-0.27, 0.7, 6.0, 7.3, 8.3], "r²SCAN+rVV10": [-0.17, 0.75, 5.4, 6.8, 7.8], "optB88-vdW": [-0.4, 0.7, 6.0, 7.3, 8.3], "RPBE": [-0.39, 0.7, 6.0, 7.3, 8.2], "bonds_at_the_saddle": "C–H 1.61 Å", "log10_prefactor": 13.5}, {"step": "C2H2* → 2 CH*", "times": "5/2", "rev-vdW-DF2": [-0.46, 0.68, 6.0, 7.1, 8.0], "r²SCAN+rVV10": [-0.57, 0.65, 6.3, 7.4, 8.2], "optB88-vdW": [-0.4, 0.73, 5.4, 6.7, 7.6], "RPBE": [-0.4, 0.72, 5.5, 6.8, 7.7], "bonds_at_the_saddle": "C–C 2.31 Å", "log10_prefactor": 13.1}, {"step": "C* + H* → CH*", "rev-vdW-DF2": [-0.28, 0.74, 5.5, 6.9, 7.8], "r²SCAN+rVV10": [-0.17, 0.82, 4.7, 6.2, 7.3], "optB88-vdW": [-0.35, 0.74, 5.5, 6.9, 7.9], "RPBE": [-0.37, 0.73, 5.6, 7.0, 8.0], "bonds_at_the_saddle": "C–H 1.61 Å", "log10_prefactor": 13.4}, {"step": "CH* + H* → CH2*", "times": "11", "rev-vdW-DF2": [0.59, 0.64, 6.3, 7.5, 8.4], "r²SCAN+rVV10": [0.65, 0.69, 5.7, 7.1, 8.0], "optB88-vdW": [0.56, 0.64, 6.3, 7.6, 8.4], "RPBE": [0.55, 0.62, 6.6, 7.8, 8.6], "bonds_at_the_saddle": "C–H 1.44 Å", "log10_prefactor": 13.2}, {"step": "CH2* + H* → CH3*", "times": "11", "rev-vdW-DF2": [0.18, 0.59, 6.7, 7.9, 8.7], "r²SCAN+rVV10": [0.23, 0.64, 6.1, 7.4, 8.3], "optB88-vdW": [0.12, 0.58, 6.8, 7.9, 8.8], "RPBE": [0.14, 0.58, 6.8, 7.9, 8.8], "bonds_at_the_saddle": "C–H 1.58 Å", "log10_prefactor": 13.1}, {"step": "CH3* + H* → CH4*", "times": "11", "rev-vdW-DF2": [0.05, 0.67, 6.7, 8.0, 9.0], "r²SCAN+rVV10": [0.22, 0.79, 5.3, 6.9, 8.1], "optB88-vdW": [-0.15, 0.57, 7.7, 8.9, 9.8], "RPBE": [-0.47, 0.44, 9.0, 10.0, 10.7], "bonds_at_the_saddle": "C–H 1.55 Å", "log10_prefactor": 13.9}, {"step": "CH4* → CH4(g)", "times": "11", "rev-vdW-DF2": [0.14, 0.14, 11.2, 11.3, 11.3], "r²SCAN+rVV10": [0.21, 0.21, 10.6, 10.8, 10.9], "optB88-vdW": [0.19, 0.19, 10.8, 10.9, 11.0], "RPBE": [-0.11, 0.0, 13.0, 13.1, 13.1], "log10_prefactor": 12.6}]}]}, "competing_reactions": {"fastest_steps_of_each_reactant_and_ligand": {"Rh(acac)(cod)*": [{"step": "Rh(acac)(cod)* → Rh(cod)* + acac*", "values": "as above"}, {"step": "Rh(acac)(cod)* → Rh(CH3C(O)CHC(CH2)O)(cod)* + H*", "rev-vdW-DF2": [-0.3, 0.44, 9.5, 10.1, 10.5], "r²SCAN+rVV10": [-0.43, 0.38, 10.1, 10.6, 11.0], "optB88-vdW": [-0.22, 0.55, 8.4, 9.2, 9.8], "RPBE": [-0.17, 0.55, 8.3, 9.1, 9.7], "bonds_at_the_saddle": "C–H 1.40 Å", "log10_prefactor": 14.0}, {"step": "Rh(acac)(cod)* → Rh(cyclo[CH2CH2CHCHCH2CHCHCH])(acac)* + H*", "rev-vdW-DF2": [-0.28, 0.74, 6.5, 7.6, 8.4], "r²SCAN+rVV10": [-0.43, 0.71, 6.8, 7.8, 8.6], "optB88-vdW": [-0.13, 0.89, 4.9, 6.2, 7.2], "RPBE": [0.23, 1.06, 3.1, 4.8, 6.0], "bonds_at_the_saddle": "C–H 1.54 Å", "log10_prefactor": 14.1}, {"step": "Rh(acac)(cod)* → Rh(acac)(cod)(g)", "rev-vdW-DF2": [2.69, 2.69, -8.6, -3.6, -0.1], "r²SCAN+rVV10": [3.38, 3.38, -16.0, -9.6, -5.2], "optB88-vdW": [2.74, 2.74, -9.2, -4.1, -0.5], "RPBE": [-0.5, 0.0, 13.0, 13.1, 13.1], "log10_prefactor": 20.0}], "HI*": [{"step": "acac* + HI* → Hacac* + I*", "note": "Its lowest proposed path had no saddle. Any further barrier is the height of a pose on that path over the lowest one.", "rev-vdW-DF2": [-1.92, 0.0, 13.0, 13.1, 12.9], "r²SCAN+rVV10": [-2.09, 0.0, 13.0, 13.1, 13.1], "optB88-vdW": [-1.82, 0.0, 12.9, 12.8, 12.7], "RPBE": [-1.77, 0.12, 11.0, 11.1, 11.3], "log10_prefactor": 13.1}, {"step": "HI* → H* + I*", "note": "Its lowest proposed path had no saddle. Any further barrier is the height of a pose on that path over the lowest one.", "rev-vdW-DF2": [-2.03, 0.0, 13.0, 13.1, 13.1], "r²SCAN+rVV10": [-2.27, 0.0, 13.0, 13.1, 13.1], "optB88-vdW": [-1.93, 0.0, 13.0, 13.1, 13.1], "RPBE": [-1.83, 0.0, 13.0, 13.1, 13.1], "log10_prefactor": 13.1}, {"step": "HI* + O* → OH* + I*", "rev-vdW-DF2": [-1.74, 0.0, 13.0, 12.8, 12.7], "r²SCAN+rVV10": [-1.98, 0.0, 13.0, 13.0, 12.9], "optB88-vdW": [-1.67, 0.0, 12.4, 12.4, 12.3], "RPBE": [-1.54, 0.11, 11.1, 11.3, 11.4], "bonds_at_the_saddle": "I–H 1.71 Å, H–O 1.87 Å", "log10_prefactor": 12.8}, {"step": "HI* → HI(g)", "rev-vdW-DF2": [0.76, 0.76, 6.8, 8.0, 8.9], "r²SCAN+rVV10": [0.9, 0.9, 5.3, 6.9, 7.9], "optB88-vdW": [0.77, 0.77, 6.7, 8.0, 8.9], "RPBE": [0.15, 0.15, 13.0, 13.1, 13.1], "log10_prefactor": 14.7}], "H2*": [{"step": "H2* → 2 H*", "values": "as above"}, {"step": "H2* → H2(g)", "values": "as above"}], "acac*": [{"step": "acac* + HI* → Hacac* + I*", "values": "as above"}, {"step": "acac* → CH3C(O)CHC(CH2)O* + H*", "values": "as above"}], "cod*": [{"step": "cod* → cyclo[CH2CH2CHCHCH2CHCHCH]* + H*", "rev-vdW-DF2": [-0.63, 0.23, 11.5, 11.7, 11.9], "r²SCAN+rVV10": [-0.7, 0.22, 11.5, 11.7, 11.9], "optB88-vdW": [-0.54, 0.31, 10.6, 11.0, 11.3], "RPBE": [-0.46, 0.35, 10.1, 10.6, 11.0], "bonds_at_the_saddle": "C–H 1.33 Å", "log10_prefactor": 13.7}, {"step": "cod* → cod(g)", "rev-vdW-DF2": [2.06, 2.06, -3.5, 0.4, 3.1], "r²SCAN+rVV10": [2.57, 2.57, -9.0, -4.1, -0.8], "optB88-vdW": [1.95, 1.95, -2.3, 1.3, 3.9], "RPBE": [-0.06, 0.0, 13.0, 13.1, 13.1], "log10_prefactor": 18.5}]}, "the_precursor_alone": {"about": "One dose and purge of the precursor on the clean face at 400 °C, in rev-vdW-DF2's simulation.", "gases_given_off_less_taken_up_per_nm2": {"H2(g)": 11, "CO(g)": 3.3, "Rh(acac)(cod)(g)": -1.7}, "left_on_each_nm2": {"CCHCHC*": 2.9, "CCHCHCHC*": 1.4}, "one_of_its_routes": "Rh(acac)(cod)(g) → Rh(s) + CCHCHCHC* + 3/2 CCHCHC* + 2 CO(g) + 13/2 H2(g)", "steps": [{"step": "Rh(acac)(cod)(g) → Rh(acac)(cod)*", "values": "as above"}, {"step": "Rh(acac)(cod)* → Rh(cod)* + acac*", "values": "as above"}, {"step": "Rh(cod)* → Rh(cyclo[CH2CH2CHCHCH2CHCHCH])* + H*", "values": "as above"}, {"step": "Rh(cyclo[CH2CH2CHCHCH2CHCHCH])* → Rh* + cyclo[CH2CH2CHCHCH2CHCHCH]*", "values": "as above"}, {"step": "cyclo[CH2CH2CHCHCH2CHCHCH]* → cyclo[CH2CHCHCHCH2CHCHCH]* + H*", "values": "as above"}, {"step": "cyclo[CH2CHCHCHCH2CHCHCH]* → cyclo[CCHCH2CHCHCHCH2CH]* + H*", "values": "as above"}, {"step": "cyclo[CCHCH2CHCHCHCH2CH]* → cyclo[CCCH2CHCHCHCH2CH]* + H*", "values": "as above"}, {"step": "cyclo[CCCH2CHCHCHCH2CH]* → cyclo[CCCH2CHCHCCH2CH]* + H*", "values": "as above"}, {"step": "cyclo[CCCH2CHCHCCH2CH]* → cyclo[CCCH2CHCHCCHCH]* + H*", "values": "as above"}, {"step": "cyclo[CCCH2CHCHCCHCH]* → cyclo[CCCHCHCCHCHCH]* + H*", "values": "as above"}, {"step": "cyclo[CCCHCHCCHCHCH]* → CCHCHCHCCHCHC*", "values": "as above"}, {"step": "acac* → CH3C(O)CHC(CH2)O* + H*", "values": "as above"}, {"step": "CH3C(O)CHC(CH2)O* → CH2C(O)CHC(CH2)O* + H*", "values": "as above"}, {"step": "CH2C(O)CHC(CH2)O* → CH2C(O)CHC(CH)O* + H*", "values": "as above"}, {"step": "CH2C(O)CHC(CH)O* → CH2C(O)CHCO* + CH*", "values": "as above"}, {"step": "CCHCHCHCCHCHC* → CCHCHCHC* + CHCHC*", "values": "as above"}, {"step": "CH2C(O)CHCO* → CH2C(CH)O* + CO*", "values": "as above"}, {"step": "CH2C(CH)O* → CH2C(C)O* + H*", "values": "as above"}, {"step": "CH2C(C)O* → CH2CO* + C*", "values": "as above"}, {"step": "CH2CO* → CHCO* + H*", "values": "as above"}, {"step": "CHCO* → CO* + CH*", "values": "as above"}, {"step": "CO* → CO(g)", "times": "2", "values": "as above"}, {"step": "2 CH* → C2H2*", "times": "1/2", "values": "as above"}, {"step": "C2H2* → CHC* + H*", "times": "1/2", "values": "as above"}, {"step": "CHC* + CH* → CHCHC*", "times": "1/2", "values": "as above"}, {"step": "CHCHC* + CH* → CHCHCHC*", "times": "1/2", "values": "as above"}, {"step": "CHCHCHC* → CCHCHC* + H*", "times": "1/2", "values": "as above"}, {"step": "CHCHC* + C* → CCHCHC*", "values": "as above"}, {"step": "2 H* → H2*, with no saddle by assumption", "times": "13/2", "values": "as above"}, {"step": "H2* → H2(g)", "times": "13/2", "values": "as above"}, {"step": "Rh* → Rh(s)", "values": "as above"}]}, "by_thermodynamics": {"about": "Each reactant's most favourable overall reaction by itself or with the film, whatever its rate, among the calculated solids and this network's gases, by rev-vdW-DF2's free energy at 300 °C.", "Rh(acac)(cod)": {"reaction": "Rh(acac)(cod)(g) → Rh(s) + 29/4 C(s) + CO2(g) + 19/4 CH4(g)", "electronic energy, and free energy at 200, 300 and 400 °C with each gas at 1 bar, in eV": {"rev-vdW-DF2": [-4.42, -7.87, -8.51, -9.13], "r²SCAN+rVV10": [-4.42, -7.87, -8.51, -9.14], "optB88-vdW": [-4.48, -7.93, -8.57, -9.19], "RPBE": [-4.36, -7.81, -8.45, -9.07]}, "agreement": "The functionals agree on the sign at 300 °C, where they differ by up to 0.12 eV, or 1% of its mean size."}, "HI": {"reaction": "1/3 Rh(s) + HI(g) → 1/3 RhI3(s) + 1/2 H2(g)", "electronic energy, and free energy at 200, 300 and 400 °C with each gas at 1 bar, in eV": {"rev-vdW-DF2": [-0.74, -0.26, -0.17, -0.08], "r²SCAN+rVV10": [-0.83, -0.35, -0.25, -0.16], "optB88-vdW": [-0.85, -0.37, -0.28, -0.19], "RPBE": [-0.3, 0.19, 0.28, 0.37]}, "agreement": "The functionals disagree on the sign at 300 °C, where they differ by up to 0.56 eV, or 229% of its mean size."}, "H2": "none"}, "decomposition_in_the_gas": {"method": "Single points in Gaussian bases in our DFT code, on PBE0-D3(BJ) structures, for the single steps that a search with the learned potential OrbMol-v2 found likeliest. Saddles have transition-state theory's rates, and bonds that break without one a ceiling, from rejoining at every collision. The rates are for 10 Pa of the vapour in 100 Pa of N2, and are forward ones alone, so less is lost where the products rejoin. Surfaces, chains and routes of several steps aren't counted, and can be far faster. Against 5 measured rates of silanes' and aluminium alkyls' eliminations at high pressure, the rates were off by a mean factor of 18.1 in ωB97M-V, 19.8 in PBE0-D3(BJ) and 86.0 in r²SCAN-D4. As free-energy barriers, in ωB97M-V, 8 differences between them of over 0.2 eV (0.68 on average) were 29% off, and 100% had the right sign. So ωB97M-V missed our pass mark (tenfold, with differences under 50% off and 85% right in sign). No transition metal's rate was checked, nor the slowing at low pressure. These rates aren't in the simulation.", "Rh(acac)(cod)": {"fastest_at_400_°C": "Rh(acac)(cod) → Rh(CH3)(cod) + CH3C(O)CHCO", "doubts": ["A cyclic diene can pass its hydrogens to the metal and on to another ligand, or lose them as H2, in several steps, which the total lacks."], "log10 of a ceiling on the calculated channels' forward rate per second at 200, 300 and 400 °C": {"ωB97M-V": [-12.1, -6.2, -2.0], "PBE0-D3(BJ)": [-12.2, -6.2, -2.1], "r²SCAN-D4": [-12.0, -6.1, -1.9], "ωB97M(2)": [-13.1, -7.0, -2.7], "CCSD(T)": [-12.6, -6.6, -2.4]}}, "HI": {"fastest_at_400_°C": "HI → H + I", "log10 of a ceiling on the calculated channels' forward rate per second at 200, 300 and 400 °C": {"ωB97M-V": [-24.1, -18.8, -15.0], "PBE0-D3(BJ)": [-24.3, -18.9, -15.1], "r²SCAN-D4": [-24.6, -19.2, -15.3], "ωB97M(2)": [-24.9, -19.4, -15.6], "CCSD(T)": [-25.1, -19.6, -15.7]}}, "H2": {"fastest_at_400_°C": "H2 → 2 H", "log10 of a ceiling on the calculated channels' forward rate per second at 200, 300 and 400 °C": {"ωB97M-V": [-39.8, -31.6, -25.8], "PBE0-D3(BJ)": [-38.0, -30.1, -24.5], "r²SCAN-D4": [-39.4, -31.3, -25.6], "ωB97M(2)": [-39.8, -31.6, -25.8], "CCSD(T)": [-40.2, -31.9, -26.1]}}}}, "simulated_growth": {"about": "Simulated every 25 °C. Growth is the metal's atoms a nm² in the last cycle, and counts from 0.15. It's unlimited, as in chemical vapour deposition, if it's over 30 or if a dose of the precursor by itself still deposits over a quarter as much after 200 to 1,900 s of it, on the shared steps, which lack any traps or routes that this cycle's add. That deposit may then still be changing, by tenfold or more. What one reactant deposits otherwise is named at about that share, and etching is a net loss of the metal. Such rates assume an endless supply of gas. Self-limited growth needn't be saturated, since the cycle may clear the residues that stop a reactant by itself. A window is where growth is self-limited, the metal's share of the deposit is within 9 at.% of the film's, the precursor doesn't go on depositing with its residues, and no foreign solid is named. One is named only if it's favoured at the end of every dose (in unlimited growth, of the precursor's), among the elements and the incomplete set of compounds, nearly all binary, that were calculated. The face also has to hold over one atom a nm² of each of its foreign elements, even if only in whole ligands, so a solid may be favoured within a window too. Of several, the one that gains most for each of its atoms is named, though another may be more stable. Where the cycles swing, and no solid passes that test in all of them, one that passes it in over half of them is named. Wherever growth passed those tests as self-limited, up to five cycles were also run with the precursor's dose 100 times as long, and likewise with that of any co-reactant with Al or Zn. The precursor's part of a deposit is its metal, and that co-reactant's is all the rest. Unless that part was then under 4.5 atoms a nm², or under 7.5 times the usual growth, whole runs followed with the dose 10 and 100 times as long, and one that swings gives its mean. A rise from one length to the next is steep if each usual dose's length adds over 0.15 atoms a nm², and over a quarter of the usual growth. Growth doesn't count as self-limited where that part passes 45 atoms a nm² (80 for the precursor on a metal, with a co-reactant of Si or B, or with one of Al or Zn where the precursor alone deposits under 0.15) with or after a steep rise, even if it then levels off. Where the hundredfold dose gave under 45, but over 13.5 and over 22.5 times the usual growth, a dose 1,000 times as long was run too, which counts only if its own rise is steep. All those runs start from the clean face, which a longer dose can poison sooner, so a rise can be missed. The amounts are given up to 400 °C, and not for the further runs. All four functionals put every checked deposition from a halide, a carbonyl or RuO4 too far uphill, by about half of its enthalpy's mean size, so a lack of growth, or etching, may be false even where they agree.", "doubt": "The precursor's carbon has no sink in the model's main runs, so any that stays shuts the face, and limits the growth by assumption. A lack of deposition by the precursor alone, or a window's upper end, is therefore no sign that it's stable. In the other limit, if its carbon can also become graphite with no barrier, which may be too easy, the precursor alone first goes on depositing at 375 °C in rev-vdW-DF2. Only bare C atoms and chains become graphite, so any other fragments can jam the face, and delay that by over 100 K. At 225 to 250 °C in optB88-vdW the cycles don't settle, but swing, and their mean is given. Such swings need the model's uniform layer, and may not be real.", "rev-vdW-DF2": {"outcomes": {"50 to 75 °C": "no growth of Rh", "100 to 250 °C": "no growth of Rh, with solid C favoured", "275 °C": "no growth of Rh", "300 to 350 °C": "self-limited growth, with solid C favoured", "375 to 650 °C": "self-limited growth"}, "°C": [100, 150, 200, 250, 300, 350, 400], "Rh in a cycle": [0, 0, 0.0077, 0.097, 0.34, 1.2, 1.6], "Rh from the precursor alone, with no sink for its carbon": [0, 0, 0, 0, 0, 0, 0], "Rh from the precursor alone, if its residues can form solids, and its carbon graphite, with no barrier": [0, 0, 0, 0, 0, 0, 2.6], "earlier_cycles_that_did_grow_where_the_last_doesn't,_if_ten_or_more": {"250 °C": 12, "275 °C": 11}, "C left in broken ligands by its first dose": [12, 18, 19, 18, 18, 18, 18], "at_275_°C_where_the_cycles_give_no_growth": {"left_on_each_nm2": {"I*": 4.7, "CCHCHCHC*": 3.5, "C*": 0.06}, "most_limiting_step": "CCHCHCHCCHCHC* → CHCHCHC* + CCHCHC*, in the dose and purge of H2. Its barrier on the bare face is 1.37 eV. Made ten times faster both ways, it raises the growth a few cycles later from 0.13 to 0.59, the most of 37 tried that pile up no residue. Over the last 20 of 200 more cycles the mean growth is 0.6 with that haste, and 0.13 without."}}, "r²SCAN+rVV10": {"outcomes": {"50 °C": "no growth of Rh, with solid RhI3 favoured", "75 to 150 °C": "no growth of Rh", "175 °C": "no growth of Rh, with solid C favoured", "200 °C": "no growth of Rh", "225 °C": "no growth of Rh, with solid C favoured", "250 to 275 °C": "no growth of Rh", "300 to 650 °C": "self-limited growth"}, "°C": [100, 150, 200, 250, 300, 350, 400], "Rh in a cycle": [0, 0, 0, 0.0059, 0.2, 1.6, 1.7], "Rh from the precursor alone, with no sink for its carbon": [0, 0, 0, 0, 0, 0, 0], "Rh from the precursor alone, if its residues can form solids, and its carbon graphite, with no barrier": [0.0059, 0, 0, 0, 0, 0, 2.4], "C left in broken ligands by its first dose": [17, 18, 18, 18, 18, 18, 18], "at_275_°C_where_the_cycles_give_no_growth": {"left_on_each_nm2": {"I*": 4.9, "CCHCHCHC*": 3.7}, "most_limiting_step": "CCHCHCHC* → CHCHCHC* + C*, in the dose and purge of H2. Its barrier on the bare face is 1.68 eV. Made ten times faster both ways, it raises the growth a few cycles later from 0.037 to 0.37, the most of 33 tried that pile up no residue. Over the last 20 of 200 more cycles the mean growth is 0.41 with that haste, and 0.037 without."}}, "optB88-vdW": {"outcomes": {"50 °C": "no growth of Rh, with solid C favoured", "75 to 100 °C": "no growth of Rh", "125 to 225 °C": "no growth of Rh, with solid C favoured", "250 to 375 °C": "self-limited growth, with solid C favoured", "400 to 650 °C": "self-limited growth"}, "°C": [100, 150, 200, 250, 300, 350, 400], "Rh in a cycle": [0.0071, 0, 0, 0.17, 0.34, 0.88, 1.7], "Rh from the precursor alone, with no sink for its carbon": [0.018, 0, 0, 0, 0, 0, 0], "Rh from the precursor alone, if its residues can form solids, and its carbon graphite, with no barrier": [0.021, 0, 0, 0, 0, 0, 0], "where_the_layer_swings_from_cycle_to_cycle_so_that_the_last_ones'_mean_is_given": "225 to 250 °C", "C left in broken ligands by its first dose": [14, 17, 22, 21, 20, 20, 19], "at_225_°C_where_the_cycles_give_no_growth": {"left_on_each_nm2": {"I*": 5.0, "CCHCHCHC*": 3.0, "CCHCHC*": 0.62, "C*": 0.097}}}, "RPBE": {"outcomes": {"50 to 650 °C": "no growth of Rh"}, "°C": [100, 150, 200, 250, 300, 350, 400], "Rh in a cycle": [0, 0, 0, 0, 0, 0, 0], "Rh from the precursor alone, with no sink for its carbon": [0, 0, 0, 0, 0, 0, 0], "Rh from the precursor alone, if its residues can form solids, and its carbon graphite, with no barrier": [0, 0, 0, 0, 0, 0, 0], "C left in broken ligands by its first dose": [0, 0, 0, 0, 0, 0, 0], "at_400_°C_where_the_cycles_give_no_growth": {"left_on_each_nm2": {"I*": 1.8}, "most_limiting_step": "2 I* → I2(g), in the dose and purge of HI. Its barrier on the bare face is 3.29 eV. Made ten times faster both ways, it raises the growth a few cycles later from -3.8e-07 to 1.1e-06, the most of 43 tried that pile up no residue. Over the last 20 of 200 more cycles the mean growth is 1.1e-06 with that haste, and -3.8e-07 without."}}, "rev-vdW-DF2, if every adsorbate crowds every other": {"50 to 75 °C": "no growth of Rh", "100 to 300 °C": "no growth of Rh, with solid C favoured", "325 to 375 °C": "self-limited growth, with solid C favoured", "400 to 650 °C": "self-limited growth"}, "rev-vdW-DF2, if a metal atom can join or leave the film with one halogen, as at a kink": {"50 to 75 °C": "no growth of Rh", "100 to 250 °C": "no growth of Rh, with solid C favoured", "275 °C": "no growth of Rh", "300 to 350 °C": "self-limited growth, with solid C favoured", "375 to 650 °C": "self-limited growth"}}, "one_simulated_cycle": {"about": "Cycle 3 of rev-vdW-DF2's simulation at 400 °C, on each nm². Only the largest amounts are given.", "doses": [{"dose": "Rh(acac)(cod)", "gases_given_off_less_taken_up": {"H2(g)": 11, "CO(g)": 3.3, "Rh(acac)(cod)(g)": -1.6}, "left_after_its_purge": {"I*": 4.0, "CCHCHC*": 2.9, "CCHCHCHC*": 1.4}}, {"dose": "HI", "gases_given_off_less_taken_up": {"HI(g)": -69000, "H2(g)": 35000, "I2(g)": 35000, "I(g)": 19}, "left_after_its_purge": {"I*": 4.9, "CCHCHC*": 2.3, "CCHCHCHC*": 1.8, "C*": 0.065}}, {"dose": "H2", "gases_given_off_less_taken_up": {"H2(g)": -31, "CH4(g)": 17, "HI(g)": 1.0, "C2H4(g)": 0.5}, "left_after_its_purge": {"I*": 4.0, "C*": 0.1}}]}, "simulated_window_up_to_400_°C": {"rev-vdW-DF2": "375 to 400 °C", "r²SCAN+rVV10": "300 to 400 °C", "optB88-vdW": "400 °C", "RPBE": "none", "agreement": "The functionals disagree on whether there is one.", "rev-vdW-DF2, if every adsorbate crowds every other": "400 °C", "rev-vdW-DF2, if a metal atom can join or leave the film with one halogen, as at a kink": "375 to 400 °C", "what the precursor's own deposition leaves of each window if its carbon can also become graphite with no barrier": {"rev-vdW-DF2": "none", "r²SCAN+rVV10": "300 to 375 °C", "optB88-vdW": "400 °C"}, "caveat": "Within rev-vdW-DF2's window, a long dose of the precursor by itself favours solid C. It might go on decomposing on that solid, which the model can't show, so a real window may end far lower.", "solids_within_a_cycle": "At 400 °C rev-vdW-DF2 favours solid C after Rh(acac)(cod), by 0.93 eV an atom; and C after HI, by 0.54 eV an atom. The model keeps such atoms on top, for another dose to remove, so a real film may be less pure, or that solid.", "self-limited growth, without the window's other conditions": {"rev-vdW-DF2": "300 to 400 °C", "r²SCAN+rVV10": "300 to 400 °C", "optB88-vdW": "250 to 400 °C", "RPBE": "none"}}}